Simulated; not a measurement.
{"formula": "Ga3Al", "space_group": "Imm2", "property": "Bader charges", "method": {"name": "r²SCAN, with Bader's analysis of the density", "program": "our DFT code", "known_error": "In our tests on over 100 crystals, our DFT code's and VASP's mean charges of an element differed by 0.01 e in the median, and by about 0.3 e at most, in perchlorates, where our DFT code's match a calculation with all the electrons."}, "notes": ["Sites are numbered by element in the order of the structure's list, and are given only where an element's atoms differ by 0.05 e or more.", "A Bader charge is not an oxidation state: in a salt it's usually smaller, and in an alloy it also counts how the atoms share the space.", "Our own script averages the atoms' charges, and gives any maximum of the density on a bond between two like atoms of a non-metal or metalloid to those atoms.", "Electrons between the atoms, as in an electride, count as an atom's unless the density has a maximum there."], "values": {"mean_charges_e": {"Ga": -0.2, "Al": 0.61}, "charges_of_unlike_sites_e": {"Ga1": -0.28, "Ga2": -0.16}, "mean_basin_volumes_Å3": {"Ga": 18.4, "Al": 14.2}}, "structure": {"cell": {"a": 2.848, "b": 9.87, "c": 4.936}, "sites": [["Ga", "2a", 0, 0, 0], ["Ga", "4d", 0, 0.2355, 0.3429], ["Al", "2b", 0, 0.5, 0.0179]], "relaxed_in": "r²SCAN", "starting_structure": "a calculated one from the Alexandria database"}, "ground_state": {"method": "r²SCAN", "program": "our DFT code", "energy_above_hull_meV_per_atom": 144, "magnetic_order": "none"}, "notes_on_the_results": {"notes": ["The remaining notes are on the crystal's structure and ground state.", "Another structure of this formula, one from the Materials Project in space group I4/mmm, lies 16 meV per atom below the crystal."]}, "run_times": {"this_property": ["Our DFT code, r²SCAN single point with Bader charges (4 atoms, 3,072 k-points): 68 s on 4 vCPUs (Intel Xeon)."]}}